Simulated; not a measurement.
{"formula": "NaPuWO4(SO4)", "space_group": "I-4", "property": "magnetic ground state among collinear orders", "method": {"name": "r²SCAN", "program": "dft", "known_error": "On compounds of Ce, Yb and the actinides in our tests, it told rightly whether a magnet has a net moment or is an antiferromagnet in 29 of 41, and gave moments to 30 of 43 that have no magnetic order."}, "notes": ["The moments are spins alone, and a site's is that within a sphere whose radius is about 0.4 of its atom's shortest bond.", "The values with spin–orbit coupling rest on a further run, with no atom moved and the spins started along c. All the others leave it out. A small change in an actinide's spin doesn't show that the coupling matters little.", "A partly filled 5f shell has several states in r²SCAN, and a calculation can end in one that is up to 0.1 eV per atom above the lowest, with another gap and another ranking of the magnetic orders.", "The moments on plutonium are the spins alone, without the orbital moment, which opposes the spin and is usually as large or larger. The real moments on plutonium, and their order, may be quite different, or they may vanish. With five 5f electrons plutonium's real moment is about 1 μB at most, and with six it is zero, so a larger spin here doesn't mean a larger real moment.", "r²SCAN puts the filled 5f levels of plutonium too high and the empty ones too low, so the real gap may be much wider than r²SCAN's, as it was by 1.5 to 2 eV in our tests of three dioxides."], "caution": "Some of these results are doubtful; see the notes after them.", "structure": {"cell": {"a": 5.138, "c": 11.662}, "sites": [["Na", "2a", 0, 0, 0], ["Pu", "2c", 0, 0.5, 0.25], ["W", "2b", 0, 0, 0.5], ["S", "2d", 0, 0.5, 0.75], ["O", "8g", 0.1271, 0.2608, 0.4162], ["O", "8g", 0.1313, 0.7005, 0.8216]], "relaxed_in": "r²SCAN", "starting_structure": "a calculated one from the Open Quantum Materials Database"}, "values": {"magnetic_order": "ferromagnetic", "kind_of_order_is_decided_in_this_method": false, "net_moment_μB_per_formula_unit": 5.0, "magnetisation_T": 0.38, "site_moments_μB": {"Pu": 4.45}, "with_spin_orbit": {"sizes_of_spin_moments_μB": {"Pu": 4.28}, "net_spin_moment_μB_per_formula_unit": 4.84}, "without_it_on_the_same_k_points": {"sizes_of_spin_moments_μB": {"Pu": 4.45}, "net_spin_moment_μB_per_formula_unit": 5.0}, "list_of_orders_from_another_structure_or_filling": [{"order": "parallel spins", "energy_meV_per_magnetic_atom": 0}, {"order": "spins opposed in all of the Pu–Pu pairs at 5.12 Å, all at 5.16 Å and half at 6.87 Å", "energy_meV_per_magnetic_atom": 0.0}, {"order": "spins opposed in none of the Pu–Pu pairs at 5.12 Å, all at 5.16 Å and half at 6.87 Å", "energy_meV_per_magnetic_atom": 0.6}, {"order": "spins opposed in none of the Pu–Pu pairs at 5.12 Å, none at 5.16 Å and all at 6.87 Å", "energy_meV_per_magnetic_atom": 0.8}]}, "ground_state": {"method": "r²SCAN", "program": "dft", "energy_above_hull_meV_per_atom": 17}, "notes_on_the_results": {"notes": ["By their coarse meshes of k-points, the list's energies can be several meV off.", "The runs in the list of orders had another structure, spin state or filling of the orbitals than the ground state, so their energies don't measure the coupling of its spins.", "The magnetic order is undecided, since the lowest states are too close to rank with confidence. One of them has opposed spins and no net moment, and the values are for another.", "This is the lowest state found from 11 collinear starts. The list's distances and energies, per Pu, are from rougher runs with fewer k-points, on one structure close to the final one. With the two compared states relaxed and with the full k-points, the best other state lies 0.2 meV per Pu higher. The gap depends on the order: in r²SCAN and on the same k-points, another state, with opposed spins and no net moment, has a gap that is 0.11 eV wider. The list leaves out further states, from +7.0 up.", "Parallel spins gain 231 meV per Pu on leaving the crystal's symmetry, under which the electrons share a degenerate level's orbitals equally. That comes from filling some of those orbitals rather than others, together with the distortion, and mostly from the filling if the atoms hardly move.", "Spin–orbit coupling, which the search of orders leaves out, splits an f shell's levels by itself, so the real crystal may gain nothing by distorting.", "A distortion to a lower symmetry strains the crystal by up to 0.5% and shifts atoms by up to 0.02 Å, which is averaged out in the structure that is given."]}}